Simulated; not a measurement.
{"material": "amorphous Si₆₅B₃₅ oxide", "family": "silicate glasses and oxynitrides", "design": {"base": "B", "second": "Si", "second_percent": 65, "third": null, "third_percent": 0, "fourth": null, "fourth_percent": 0, "nitrogen": 0}, "nominal_atomic_percent": {"B": 12.39, "O": 64.6, "Si": 23.01}, "method": "The learned potential PET-MAD-S 1.6 cooled 6 melts of about 98 atoms (starting temperature 4400 to 4500 K) at 120 K/ps, with its pressure corrected to DFT's, to 45% of their starting temperature, and then to 300 K in a few ps. r²SCAN+rVV10 then relaxed each glass's atoms and volume at 0 K. Springs kept the hot anions from pairing. So fast a quench leaves more disorder than a real glass has, and the composition may really crystallise or unmix. VASP then calculated the cells in r²SCAN+rVV10 at one k-point, without spin. A learned potential proposes how the ions follow a strain or a field, and directions in which it slides are pinned. That can leave one cell's modulus a fifth too high. The moduli are Voigt's averages, an upper bound. Neighbours are counted within 1.32 times the cation's usual distance to its three nearest anions, and their means are over the cations. The mean bond length averages each kind of bond's median. The formation energy is from the elements' crystals and molecules, with no correction. The electrons' responses are plain r²SCAN's. The spectrum is of independent electrons on a finer mesh, with the empty bands raised by HSE06's shift. Tauc's line is fitted where α is 30,000 to 200,000 per cm, and no gap is given where it ends well below the cells' lowest transitions. The index is at 633 nm, from ε∞ in a finite field, with that spectrum's dispersion.", "check_against_measurements": {"summary": "Against measurements on dense films and bulk glasses of oxides and oxynitrides, this method's mean error, and its root-mean-square error in a change, were: density 1% low and 5% (45 cases); Young's modulus 18% low and 21% (29 cases); index 1% high and 3% (34 cases); dielectric constant κ 3% low and 37% (76 cases); Tauc gap 13% low and 23% (31 cases, and 1 with no value). Over amorphous materials of all sorts, they were 1% high and 2% for 50 bond lengths, and 1% high and 13% for 53 coordination numbers. No formation energy or thermal conductivity was compared.", "properties": {"density": {"bar": "met", "least_change_taken_as_resolved": "12%"}, "Young's modulus": {"bar": "missed, with an error in a change of 21% (23% among films), against a bar of 11% and 64% for predicting no change", "least_change_taken_as_resolved": "26%"}, "refractive index": {"bar": "missed, with an error in a change of 4.1% among films, against a bar of 3.5% and 19% for predicting no change", "least_change_taken_as_resolved": "7%"}, "dielectric constant κ": {"bar": "missed, with an error in a change of 37% (45% among films), against a bar of 15% and 90% for predicting no change", "least_change_taken_as_resolved": "57%"}, "Tauc gap": {"bar": "missed, with an error in a change of 23%, against a bar of 9% and 39% for predicting no change", "least_change_taken_as_resolved": "26%"}, "mean bond length": {"bar": "missed, with an error in a change of 2.7% among films, against a bar of 2% and 22% for predicting no change", "least_change_taken_as_resolved": "4%"}, "mean coordination number": {"bar": "missed, with an error in a change of 13% (15% among films), against a bar of 10% and 69% for predicting no change", "least_change_taken_as_resolved": "17%"}}}, "density_g_per_cm3": {"mean": 2.078, "standard_error": 0.032, "cells": 6}, "youngs_modulus_gpa": {"mean": 44.012, "standard_error": 4.141, "cells": 5}, "refractive_index": {"mean": 1.453, "standard_error": 0.011, "cells": 4}, "static_dielectric_constant": {"mean": 3.546, "standard_error": 0.085, "cells": 4}, "tauc_gap_ev": {"mean": 8.218, "standard_error": 0.055, "cells": 4}, "mean_coordination": {"mean": 3.652, "standard_error": 0.002, "cells": 6}, "mean_bond_length_angstrom": {"mean": 1.546, "standard_error": 0.0, "cells": 6}, "formation_energy_ev_per_atom": {"mean": -2.832, "standard_error": 0.008, "cells": 6}, "neighbours": {"B": {"O": {"number": 3.0, "median_distance_angstrom": 1.367}}, "O": {"B": {"number": 0.571, "median_distance_angstrom": 1.367}, "Si": {"number": 1.429, "median_distance_angstrom": 1.618}}, "Si": {"O": {"number": 4.0, "median_distance_angstrom": 1.618}}}, "spectrum": {"note": "Near and below the gap it includes the defect states that so fast a quench leaves.", "photon_energy_ev": [7.2, 7.7, 8.2, 8.7, 9.2, 9.7, 10.2, 10.7, 11.2], "epsilon_2": [0.0, 0.003, 0.014, 0.095, 0.371, 0.789, 1.246, 1.425, 1.625]}, "notes_on_the_results": {"remarks": ["Cell 3 gave no elastic constants. They came out unstable, which this method's noise can cause.", "HSE06's highest filled and lowest empty levels at Γ, which may be a defect's, lie 7.55, 7.37, 7.48, 7.25 eV apart in the cells. It puts the six levels on each side of the gap 1.15 eV further apart, on average, than r²SCAN does.", "Tauc's line is fitted to the cells' mean r²SCAN spectrum of independent electrons, raised by that much, where α is 30,000 to 200,000 cm⁻¹. α first reaches 10,000 cm⁻¹ at 8.50 eV and 100,000 cm⁻¹ at 9.25 eV.", "The cells' own indices are 1.467, 1.443, 1.475, 1.429, and those cells' mean density is 2.074 g/cm³."]}, "run_times": ["melt and quench on the learned potential PET-MAD-S 1.6, 6 runs (96 to 99 atoms): 2,847 to 3,002 s each on 4 vCPUs (Intel Xeon).", "r²SCAN+rVV10 relaxation in VASP, 6 runs (96 to 99 atoms): 205 to 543 s each on 16 vCPUs (AMD EPYC, Intel Xeon).", "r²SCAN response to a field in VASP, 4 runs (96 to 99 atoms): 680 to 833 s each on 16 vCPUs (AMD EPYC, Intel Xeon).", "r²SCAN response to a field in VASP (again, by damped steps, as the Born charges had missed their sum rule), 3 runs (96 to 99 atoms): 810 to 1,598 s each on 16 vCPUs (AMD EPYC, Intel Xeon).", "r²SCAN+rVV10 force constants in VASP, 4 runs (96 to 99 atoms): 330 to 678 s each on 16 vCPUs (AMD EPYC, Intel Xeon).", "r²SCAN+rVV10 elastic constants in VASP, 5 runs (96 to 99 atoms): 683 to 1,122 s each on 16 vCPUs (AMD EPYC, Intel Xeon).", "HSE06 levels in VASP, 4 runs (96 to 99 atoms): 84 to 115 s each on 16 vCPUs (AMD EPYC, Intel Xeon).", "r²SCAN optical spectrum in VASP, 4 runs (96 to 99 atoms): 266 to 1,040 s each on 16 vCPUs (AMD EPYC, Intel Xeon).", "r²SCAN+rVV10 elastic constants in VASP, with no result: 1,125 s on 16 vCPUs (AMD EPYC)."]}